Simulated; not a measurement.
{"formula": "Ag2Zn(CO3)2", "space_group": "R-3", "property": "band gap", "method": {"name": "HSE06, without phonons or spin–orbit coupling, but for the values that name the coupling", "program": "dft", "known_error": "In our tests on 80 compounds of Cu or Ag, HSE06 missed the measured gap by 0.35 eV on average, and was usually too narrow."}, "notes": ["Coordinates of k are in the reciprocal axes of the conventional cell."], "values": {"band_gap_eV": 3.13, "gap_type": "indirect", "valence_top_at": "zone-boundary point k = (0, 0.5, 1)", "conduction_bottom_at": "Γ", "least_direct_gap_eV": 3.56, "least_direct_gap_at": "Γ", "band_gap_with_spin_orbit_eV": 3.11}, "structure": {"cell": {"a": 4.954, "c": 17.21}, "sites": [["Ag", "6c", 0, 0, 0.1937], ["Zn", "3a", 0, 0, 0], ["C", "6c", 0, 0, 0.4036], ["O", "18f", 0.0585, 0.2842, 0.5949]], "relaxed_in": "r²SCAN", "starting_structure": "a calculated one, made by putting other elements into a structure from the Materials Project or the Crystallography Open Database and relaxing it with the learned potential PET-OMat"}, "ground_state": {"method": "r²SCAN", "program": "dft", "energy_above_hull_meV_per_atom": 35, "band_gap_eV": 1.83, "magnetic_order": "none"}, "notes_on_the_results": {"notes": ["The gap with spin–orbit coupling is HSE06's, less the 0.02 eV that the coupling takes from the gap in r²SCAN on this structure."]}, "run_times": {"this_property": ["HSE06 single point with band energies (11 atoms, 81 k-points, bands at 3 k-points): 19 s on 16 vCPUs (AMD EPYC).", "r²SCAN+SOC single point with band energies (11 atoms, 81 k-points, with a search for the band edges over many further k-points): 8 s on 16 vCPUs (AMD EPYC).", "Together these used 7.2 vCPU-minutes.", "Of these, the runs added for a study of the band edges with spin–orbit coupling (methods run: r²SCAN+SOC) used 2.1 vCPU-minutes.", "A calculation may also rest on runs that weren't added for it."]}}